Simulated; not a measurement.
{"formula": "Mg(NH3)(H5BN)2", "space_group": "P2_1/c", "property": "surface energy and band edges", "of": {"face": "(1 0 0)", "termination": "half a plane of H, with half a plane of H at 0.49 Å, N at 0.71 Å, half a plane of H at 0.90 Å and B at 2.07 Å beneath it as cut"}, "method": {"name": "r²SCAN+rVV10 on a slab, with HSE06 for the band edges that are marked so", "program": "dft", "known_error": "In our tests on ten faces, ionisation energies were on average 0.4 eV off in HSE06 and 0.8 in r²SCAN, and up to 1.1 and 1.7 too low (MgO), and seven faces' affinities 0.3 and 0.4 eV off on average, and up to 0.9 and 1.2; the surface energy is untested."}, "notes": ["Layers, chains or molecules can stay where the learned potential left them, with forces under the limit, so the outer atoms' moves are unsure.", "The cut isn't flat, but goes round some atoms.", "The cut breaks no bond between nearest neighbours.", "The slab is bare and stoichiometric. A learned potential (PET-OMat) chose its cut and starting positions, from which r²SCAN+rVV10 relaxed it, with its middle held. A reconstruction may have been missed.", "The remaining notes are on the crystal's structure and ground state.", "The gap in r²SCAN+rVV10 is typically 20 to 30% too narrow, by our tests."], "caution": "Some of these results are doubtful; see the notes after them.", "values": {"surface_energy_J_per_m2": 0.18, "cleavage_energy_meV_per_A2": 22.1, "ionisation_energy_eV": 5.34, "electron_affinity_eV": -0.23, "ionisation_energy_hse06_eV": 5.95, "electron_affinity_hse06_eV": -0.64, "tensile_surface_stress_averaged_over_directions_N_per_m": -0.1, "outer_atoms_move_out_from_slab_middle_A": {"H": -0.19}}, "structure": {"cell": {"a": 7.816, "b": 8.923, "c": 8.526, "beta": 95.29}, "sites": [["N", "4e", 0.0322, 0.0038, 0.2164], ["N", "4e", 0.3311, 0.6081, 0.9724], ["N", "4e", 0.414, 0.1241, 0.165], ["H", "4e", -0.0023, 0.0802, 0.1305], ["H", "4e", 0.0118, 0.0584, 0.318], ["H", "4e", 0.0577, 0.6995, 0.9955], ["H", "4e", 0.0583, 0.0788, 0.7943], ["H", "4e", 0.2197, 0.7175, 0.1868], ["H", "4e", 0.2608, 0.1561, 0.6718], ["H", "4e", 0.2448, 0.6492, 0.498], ["H", "4e", 0.3158, 0.507, 0.0253], ["H", "4e", 0.2743, 0.224, 0.3702], ["H", "4e", 0.3985, 0.1451, 0.0472], ["H", "4e", 0.4548, 0.6384, 0.0056], ["H", "4e", 0.4758, 0.1624, 0.8163], ["H", "4e", 0.4578, 0.6056, 0.3112], ["Mg", "4e", 0.2917, 0.5712, 0.7283], ["B", "4e", 0.2083, 0.7228, 0.0401], ["B", "4e", 0.3531, 0.2375, 0.7582]], "relaxed_in": "r²SCAN+rVV10", "starting_structure": "a calculated one from the Materials Project", "slab": {"atoms": 228, "thickness_A": 23.3, "surface_cell": {"a": 8.53, "b": 8.92, "gamma": 90.0}}}, "ground_state": {"method": "r²SCAN+rVV10", "program": "dft", "energy_above_hull_meV_per_atom": 13, "magnetic_order": "none"}, "notes_on_the_results": {"notes": ["Relaxing moves H atoms by up to 1.0 Å, so the values are of a face that has rearranged, and may no longer end as it was cut.", "The slab's lowest empty level lies 0.6 eV below the crystal's conduction band. It isn't counted as a state of the face, since it is bound by under 0.7 eV, if at all, and so probably spreads into the vacuum.", "Another cut of this face gives 0.18 J/m²."]}, "run_times": {"this_property": ["The learned potential PET-OMat, first guess at the structure, which DFT may not use (76 atoms): 19 s on 4 vCPUs (Intel Xeon).", "The learned potential PET-OMat, screening and relaxations of candidate slabs, 6 runs: from 9 s (at most 128 atoms) to 32 min (at most 200 atoms, 7 faces) on 16 vCPUs (AMD EPYC), summing to 50 min.", "r²SCAN+rVV10 relaxation in a fixed cell, 9 runs (cell with vacuum): from 51 s (228 atoms, 4 k-points, 5 steps) to 2.3 min (228 atoms, 4 k-points, 17 steps) on 16 vCPUs (Intel Xeon), summing to 13 min.", "r²SCAN+rVV10 single point, 15 runs: from 10 s (76 atoms, 3×3×3 k-mesh) to 58 s (228 atoms, 9 k-points, cell with vacuum) on 16 vCPUs (Intel Xeon), summing to 8.7 min.", "r²SCAN+rVV10 single point (76 atoms, 36 k-points): 11 s on 16 vCPUs (AMD EPYC).", "r²SCAN+rVV10 single point with band energies, 6 runs: from 8 s (76 atoms, 12 k-points, bands at 1 k-point) to 2.7 min (228 atoms, 6 k-points, bands at 17 k-points, cell with vacuum) on 16 vCPUs (Intel Xeon), summing to 8.7 min.", "HSE06 single point with band energies (76 atoms, 12 k-points, bands at 3 k-points): 43 s on 16 vCPUs (AMD EPYC).", "HSE06 single point, 4 runs (152 atoms, 4 k-points, cell with vacuum): 1.9 to 2.2 min each on 16 vCPUs (Intel Xeon), summing to 8.0 min.", "Together these used 24 vCPU-hours.", "These runs were for 5 cuts of its faces together."]}}